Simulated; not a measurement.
{"formula": "MgBe2Te3", "space_group": "Cc", "property": "point defect", "of": {"defect": "Ni on Mg's site"}, "method": {"name": "r²SCAN+rVV10 supercell at one k-point, searched from several starting structures in PBEsol, corrected for its size, and set against HSE06's band edges", "program": "VASP 6.6.1, with our DFT code for the band edges and the permittivity, and pydefect 0.10.1 for the correction", "known_error": "Twenty-nine levels of Ti to Cu, nearly all in tetrahedral semiconductors, were 0.2 eV from measured ones on average, but both in gaps of over 3.5 eV were 0.8 too high; formation energies were 0.5 eV off for Schottky and Frenkel pairs, nearly all in halides, and a like calculation of neutral oxygen vacancies was 0.8 eV off."}, "notes": ["Charges from +2 to −2 were calculated, in a supercell of 48 atoms whose images lie 11.0 Å apart. There, at one mean-value k-point, away from Γ, VASP relaxed 23 defect structures with PBEsol, and then, with r²SCAN+rVV10, the best at each charge that the defect held. A relaxation stops, often at its first step in the second functional, once it is predicted to gain under 4 meV more in the first or 8 meV in the second, and that gain is counted. One that runs out of steps may have up to 50 meV left. The size correction (after Kumagai and Oba) uses a static permittivity of 8.2 to 8.3 by axis.", "Where Ni has a partly filled d or f shell, its levels are less sure, since r²SCAN misplaces such a shell.", "An electron that might trap itself beside it wasn't sought. Only the nearest neighbours are listed, so longer bonds may be left out. HSE06 often makes so wide a gap too narrow, by a few tenths of an eV or, in the widest, by over 2 eV, so levels may lie further from one edge or both than is given, and one just inside the true gap may be missed. The edges' error also passes into the formation energies of charged states, and of those with a shallow or localised carrier.", "The remaining notes are on the crystal's structure and ground state.", "The gap in r²SCAN+rVV10 is typically 20 to 30% too narrow, by our tests.", "With spin–orbit coupling a gap in r²SCAN+rVV10 is usually too narrow, so it needn't be nearer the real one than the gap without."], "caution": "Some of these results are doubtful; see the notes after them.", "structure": {"cell": {"a": 7.219, "b": 12.614, "c": 7.152, "beta": 108.58}, "sites": [["Mg", "4a", 0, 0.0862, 0], ["Be", "4a", 0.0011, 0.4165, 0.9937], ["Be", "4a", 0.497, 0.2427, 0.9929], ["Te", "4a", 0.3554, 0.3986, 0.0976], ["Te", "4a", 0.3602, 0.233, 0.6262], ["Te", "4a", 0.4034, 0.08, 0.1295]], "relaxed_in": "r²SCAN+rVV10", "starting_structure": "a calculated one from the Alexandria database"}, "values": {"host_band_gap_eV": 2.76, "stable_charges": [0, -1], "transition_levels": [{"charges": "0/-1", "above_valence_band_eV": 1.47, "below_conduction_band_eV": 1.29}], "formation_energy_with_fermi_level_at_valence_band_top_eV": {"+2": 0.85, "0": 0.6, "-1": 2.07, "-2": 4.95}, "formation_energy_with_fermi_level_in_mid_gap_eV": 0.6, "growth_for_these_energies": {"favours_the_defect": "most", "chemical_potentials_from_elements_at_0_K_eV": {"Ni": -0.24, "Mg": -1.81}, "in_equilibrium_with": ["the phases into which the crystal would decompose, in its place", "solid BeTe from the Materials Project", "solid MgTe from the Materials Project", "solid NiBe from the Materials Project", "solid NiTe₂ from the Materials Project"]}, "unpaired_electrons": {"0": 2, "-1": 1}, "capture_of_a_carrier": {"charge_before": -1, "captures": "hole", "zero_phonon_line_eV": 1.47, "relaxation_energy_eV": 0.14, "mean_phonon_energy_meV": null, "huang_rhys_factor": null, "classical_barrier_to_nonradiative_capture_eV": null, "emission_peak_if_radiative_eV": 1.33, "emission_width_at_300_K_eV": 0.2}}, "ground_state": {"method": "r²SCAN+rVV10", "program": "our DFT code", "energy_above_hull_meV_per_atom": 45, "magnetic_order": "none"}, "notes_on_the_results": {"notes": ["Aligned by the mean electrostatic potential, HSE06's valence-band top lies 0.28 eV below r²SCAN+rVV10's, and its conduction-band bottom 0.11 eV above r²SCAN+rVV10's, whose gap is 2.37 eV with the supercell's settings. These values leave out spin–orbit coupling, which narrows the ground state's gap by 0.26 eV. Unless it is said below, a deep level stays put while those edges move, so its depth changes by that edge's shift.", "No positive state was found to be stable in the gap (though the crossing (+1/0) lies only 0.21 eV inside the valence band).", "At a charge of 0, with two unpaired electrons and 77% of the atoms' spin on one Ni, it has 4 Te at 2.59 to 2.63 Å, where Mg had 4 Te at 2.74 to 2.76 Å. At a charge of −1, with one unpaired electron and 90% of the atoms' spin on one Ni, it has 4 Te at 2.58 Å, where Mg had 4 Te at 2.74 to 2.76 Å.", "These energies put the crystal 45 meV per atom above its competing phases of other formulas, so it is taken as level with them, which narrows the chemical potentials' range or fixes them.", "At a charge of −1 the defect can capture a hole from the valence-band top, which frees 1.47 eV. The atoms then move, by 2.0 amu^½ Å in mass-weighted distance, and give 0.14 eV to phonons, so the emission peaks at 1.33 eV. Of that relaxation, 0.07 eV is the correction for the cell's size, mostly for the ions' polarisation beyond it. The motion and its forces are only those within the cell. They relax too little within the cell for the phonons' energy to be told from noise, but by a classical estimate the band is 0.20 eV wide at half its height at 300 K. As it came, that energy is 40 meV, for a Huang–Rhys factor of 3.6, which is only for information. The two states' parabolas cross 3.1 eV up, which is the classical barrier to capture without light. Any error in HSE06's gap passes into these energies. This isn't the light of a transition within Ni's own d or f shells, which wasn't calculated. With so little relaxation the barrier can't be told from noise either. In our tests in GaN, this method's emission peaks were 0.15 to 0.9 eV too low.", "These numbers aren't settled, and are only for information. With the Fermi level at the valence-band top, the formation energy came out at 0.81 eV at a charge of +1.", "With the Fermi level less than 0.69 eV below the conduction-band bottom its energy is below zero, so it would form until it had pushed the Fermi level back."]}, "run_times": {"this_property": ["Our DFT code, r²SCAN single point, 2 runs (12 atoms): 15 s (36 k-points) and 30 s (135 k-points) on 4 vCPUs (AMD EPYC).", "Our DFT code, r²SCAN single point with band energies (12 atoms, 36 k-points, bands at 79 k-points): 15 s on 16 vCPUs (AMD EPYC).", "Our DFT code, r²SCAN single point with band energies, 2 runs (12 atoms, 36 k-points): 17 s (bands at 8 k-points) and 21 s (bands at 20 k-points) on 4 vCPUs (AMD EPYC).", "Our DFT code, HSE06 single point with band energies (12 atoms, 36 k-points, bands at 1 k-point): 4.2 min on 16 vCPUs (Intel Xeon).", "Our DFT code, r²SCAN single point with band energies (12 atoms, 4×4×4 k-mesh, bands at 4 k-points): 16 s on 4 vCPUs (Intel Xeon 6975P-C).", "Our DFT code, r²SCAN DFPT Γ-point phonons, permittivity and Born charges with their ground state (12 atoms, 60 k-points, further k-points of its own for the field's response): 6.7 min on 4 vCPUs (Intel Xeon Platinum 8488C).", "pydefect, finite-size charge corrections, 24 runs: 1 to 3 s each on 4 vCPUs, summing to 46 s.", "Its runs, timed or not, include those on the perfect crystal, and any on an element, but not those behind its hull of competing phases."]}}